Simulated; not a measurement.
{"fragment": "CHCHCHCHCH", "formula": "C5H5", "face": "Mo₅Si₃(110)", "about": "Part of a network of reactions for the thermal atomic layer deposition of Mo5Si3 on itself. The slab was cut from the crystal at rev-vdW-DF2's lattice (a = 9.661, c = 4.905 Å), and is 6.8 Å thick, with its lowest 39% of atoms held and Si outermost. In rev-vdW-DF2 it had the lowest surface energy of 18 endings of 3 low-index faces that aren't polar, each in its smallest cell, at chemical potentials midway between those of the film's equilibria with its two neighbouring solids. In rev-vdW-DF2's tests of this slab with Cl, CO and an adatom, a finer k-mesh than the energies' moved an energy of adsorption by up to 0.01 eV (0.7%), a wider cell (where the site was the same) by 0.010 eV (0.5%), and more held layers by 0.11 eV (5.8%), where the percentages are of those energies' mean size.", "method": "Plane-wave PAW DFT. rev-vdW-DF2 made the structures and vibrations, from starts that learned potentials proposed, and r²SCAN+rVV10, optB88-vdW and RPBE are single points on those structures. optB88-vdW is close kin to rev-vdW-DF2, so their agreement shows little, and RPBE has no dispersion, so it binds large fragments too weakly. A star marks what is adsorbed. Each fragment is alone in its cell on a clean face, where a film that grows is crowded and rough. Energies are electronic, with no zero-point energy unless they say so. The slab is Mo30Si24, with its lowest 21 atoms held, in a cell of 1.01 nm² by 22.5 Å, with a dipole correction. Its k-mesh is 2×2 shifted for structures and 3×3 for energies, which are extrapolated from a Gaussian smearing of 0.2 eV. Each energy had a search for lower electronic states. rev-vdW-DF2's also tested for a magnet, and the other methods have spin only where it found one. Free molecules and solids were relaxed in rev-vdW-DF2 too, in cells and meshes of their own, and each method has one cutoff for them and the slab. Atoms count as bonded within 1.22 times the sum of their covalent radii plus 0.1 Å, and hollows of different stacking aren't told apart. Wavenumbers are with the slab held still, so by the reduced mass the stretch of a bond to one of its atoms is too low, by up to about half where that atom is much the lighter.", "search": "The learned potential PET-MAD relaxed 112 starts, which were made by docking it at random sites. It then tried 96 changes to the lowest. Another learned potential relaxed 144 more starts. DFT relaxed 5 of the proposed structures.", "known_errors": ["Against 9 binding energies of H, O and small molecules on Ru, Rh and Ir, derived from measurements, the mean absolute error was 0.33 eV (29% of the mean size) in rev-vdW-DF2, 0.49 (43%) in r²SCAN+rVV10, 0.33 (29%) in optB88-vdW and 0.29 (25%) in RPBE. In rev-vdW-DF2, all of them were too strong. RPBE's error is mostly that of NH₃ and two alkanes, which it binds too weakly or not at all. In rev-vdW-DF2, 7 differences between them of over 0.2 eV (0.61 on average) were 25% off, and 100% had the right sign. So rev-vdW-DF2 missed our pass mark (0.2 eV and 25%, with differences under 50% off and 85% right in sign). Trends between faces are barely tested. No measured case had a halogen, a precursor or a large ligand, or was on Mo or a compound.", "A random 75 early fragments were searched again, about three times as hard and from another seed. In rev-vdW-DF2 that found a state over 0.1 eV lower (3% of a mean formation energy) in 6 of them, by at most 0.8 eV. The larger ones among them had had about 50 to 65 starts on PET-MAD, where later ones have 112."], "first_starts_that_became_something_else_on_PET-MAD": {"(Cp)*": 4, "cyclo[CH(CHCH)CHCH]*": 2, "cyclo[CH(CH)CHCHCH]*": 1, "CH2CHCHCHC*": 1}, "formation_energy_eV": {"reaction": "5 CH4(g) → CHCHCHCHCH* + 7.5 H2(g)", "rev-vdW-DF2": 4.84, "r²SCAN+rVV10": 5.56, "optB88-vdW": 4.87, "RPBE": 6.73, "range": "1.89 eV, 34% of their mean size (0.72 eV without RPBE)", "signs": "agree"}, "in_rev-vdW-DF2": {"bonded": "C to 2 Mo (×2); C to 1 Mo (×2); C to 1 Si", "bonds_to_the_slab_Å": {"C1–Mo(s)": [2.15, 2.26], "C3–Mo(s)": [2.56], "C5–Si(s)": [1.94], "C7–Mo(s)": [2.56], "C9–Mo(s)": [2.15, 2.26]}, "own_bonds_Å": {"C1–C3": 1.41, "C3–C5": 1.49, "C5–C7": 1.49, "C7–C9": 1.41}, "bader_charge_e": -1.51, "bader_charges_e": {"C1": -0.46, "C3": -0.11, "C5": -0.54, "C7": -0.11, "C9": -0.46}, "work_function_eV": {"clean": 4.92, "with_it": 4.4}, "d_band_centre_of_the_bonded_atoms_when_clean_eV": -0.32, "largest_move_of_a_slab_atom_Å": 0.17, "poses_and_their_eV_above_it_on_the_structures_mesh": [["C to 2 Mo (×2); C to 1 Mo (×2); C to 1 Si", 0.0], ["C to 2 Mo and 1 Si; H to 1 Mo; C to 1 Mo; C to 1 Si (×2)", 0.32], ["C to 1 Si (×2); C to 1 Mo; C to 1 Mo and 1 Si", 0.48], ["C to 1 Si (×2); C to 1 Mo and 1 Si", 0.48], ["C to 2 Mo and 1 Si; H to 1 Mo; C to 1 Si; C to 1 Mo and 1 Si", 0.51]], "structure_Å": "C1 0.00 0.00 0.89; H2 -0.57 0.70 1.51; C3 1.30 -0.28 1.33; H4 1.73 0.29 2.17; C5 1.92 -1.58 0.95; H6 1.18 -2.37 1.20; C7 3.26 -2.09 1.33; H8 3.79 -1.63 2.17; C9 3.63 -3.37 0.89; H10 4.38 -3.89 1.51; Mo(s) 1.02 1.03 -0.85; Mo(s) -0.87 -0.89 -0.87; Si(s) 1.86 -1.64 -0.99; Mo(s) 4.58 -2.28 -0.84; Mo(s) 2.81 -4.30 -0.87"}, "run_times": ["a search for a fragment's poses with the learned potential PET-MAD (64 atoms): 880 s on 16 vCPUs (Intel Xeon).", "relaxations with a learned potential, and not DFT (64 atoms): 22 s on one shared H100.", "rev-vdW-DF2 relaxation of a slab, 6 runs (54 to 64 atoms): 20 to 285 s each on 16 vCPUs (AMD EPYC, Intel Xeon).", "rev-vdW-DF2 single point on a slab, with a search for lower electronic states, 3 runs (54 to 64 atoms): 14 to 155 s each on 16 vCPUs (AMD EPYC, Intel Xeon).", "r²SCAN+rVV10 single point on a slab, with a search for lower electronic states, 2 runs (54 to 64 atoms): 105 to 129 s each on 16 vCPUs (AMD EPYC, Intel Xeon).", "optB88-vdW single point on a slab, with a search for lower electronic states, 2 runs (54 to 64 atoms): 19 to 41 s each on 16 vCPUs (AMD EPYC).", "RPBE single point on a slab, with a search for lower electronic states, 2 runs (54 to 64 atoms): 16 to 77 s each on 16 vCPUs (AMD EPYC, Intel Xeon).", "rev-vdW-DF2 force constants of an adsorbate by finite differences in the DFT code, 2 runs (64 atoms): 288 to 554 s each on 16 vCPUs (AMD EPYC, Intel Xeon)."]}